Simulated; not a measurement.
{"fragment": "SiHF3", "formula": "SiHF3", "face": "Mo₅Si₃(110)", "about": "Part of a network of reactions for the thermal atomic layer deposition of Mo5Si3 on itself. The slab was cut from the crystal at rev-vdW-DF2's lattice (a = 9.661, c = 4.905 Å), and is 6.8 Å thick, with its lowest 39% of atoms held and Si outermost. In rev-vdW-DF2 it had the lowest surface energy of 18 endings of 3 low-index faces that aren't polar, each in its smallest cell, at chemical potentials midway between those of the film's equilibria with its two neighbouring solids. In rev-vdW-DF2's tests of this slab with Cl, CO and an adatom, a finer k-mesh than the energies' moved an energy of adsorption by up to 0.01 eV (0.7%), a wider cell (where the site was the same) by 0.010 eV (0.5%), and more held layers by 0.11 eV (5.8%), where the percentages are of those energies' mean size.", "method": "Plane-wave PAW DFT. rev-vdW-DF2 made the structures and vibrations, from starts that learned potentials proposed, and r²SCAN+rVV10, optB88-vdW and RPBE are single points on those structures. optB88-vdW is close kin to rev-vdW-DF2, so their agreement shows little, and RPBE has no dispersion, so it binds large fragments too weakly. A star marks what is adsorbed. Each fragment is alone in its cell on a clean face, where a film that grows is crowded and rough. Energies are electronic, with no zero-point energy unless they say so. The slab is Mo30Si24, with its lowest 21 atoms held, in a cell of 1.01 nm² by 25 Å, with a dipole correction. Its k-mesh is 2×2 shifted for structures and 3×3 for energies, which are extrapolated from a Gaussian smearing of 0.2 eV. Each energy had a search for lower electronic states. rev-vdW-DF2's also tested for a magnet, and the other methods have spin only where it found one. Free molecules and solids were relaxed in rev-vdW-DF2 too, in cells and meshes of their own, and each method has one cutoff for them and the slab. Atoms count as bonded within 1.22 times the sum of their covalent radii plus 0.1 Å, and hollows of different stacking aren't told apart. Wavenumbers are with the slab held still, so by the reduced mass the stretch of a bond to one of its atoms is too low, by up to about half where that atom is much the lighter.", "search": "The learned potential PET-MAD relaxed 112 starts, which were made by bringing the free molecule down onto the face, so a form that lies behind a barrier isn't among them. It then tried 64 changes to the lowest. Another learned potential relaxed 144 more starts. DFT relaxed 5 of the proposed structures.", "known_errors": ["Against 9 binding energies of H, O and small molecules on Ru, Rh and Ir, derived from measurements, the mean absolute error was 0.33 eV (29% of the mean size) in rev-vdW-DF2, 0.49 (43%) in r²SCAN+rVV10, 0.33 (29%) in optB88-vdW and 0.29 (25%) in RPBE. In rev-vdW-DF2, all of them were too strong. RPBE's error is mostly that of NH₃ and two alkanes, which it binds too weakly or not at all. In rev-vdW-DF2, 7 differences between them of over 0.2 eV (0.61 on average) were 25% off, and 100% had the right sign. So rev-vdW-DF2 missed our pass mark (0.2 eV and 25%, with differences under 50% off and 85% right in sign). Trends between faces are barely tested. No measured case had a halogen, a precursor or a large ligand, or was on Mo or a compound.", "A random 75 early fragments were searched again, about three times as hard and from another seed. In rev-vdW-DF2 that found a state over 0.1 eV lower (3% of a mean formation energy) in 6 of them, by at most 0.8 eV. The larger ones among them had had about 50 to 65 starts on PET-MAD, where later ones have 112."], "first_starts_that_became_something_else_on_PET-MAD": {"SiF3* + H*": 10}, "adsorption_energy_eV": {"reaction": "SiHF3(g) → SiHF3*", "rev-vdW-DF2": -0.23, "r²SCAN+rVV10": -0.27, "optB88-vdW": -0.3, "RPBE": 0.1, "range": "0.40 eV, 178% of their mean size (0.07 eV without RPBE)", "signs": "differ, but only by RPBE's"}, "formation_energy_eV": {"reaction": "3 HF(g) + SiH4(g) → SiHF3* + 3 H2(g)", "rev-vdW-DF2": -4.14, "r²SCAN+rVV10": -4.43, "optB88-vdW": -4.37, "RPBE": -3.42, "range": "1.01 eV, 25% of their mean size (0.29 eV without RPBE)", "signs": "agree"}, "desorption": {"about": "Whole, by detailed balance with an ideal gas, assuming that every collision sticks with no barrier, on 15 sites a nm². It may react sooner. The adsorbate's atoms vibrate harmonically on a rigid slab, with imaginary modes and those under 50 cm⁻¹ raised to that, which understates the entropy of what is loosely bound.", "°C": [200, 300, 400], "rev-vdW-DF2_zero_point_change_on_adsorbing_eV": 0.01, "free_energy_of_adsorption_at_10_Pa_eV": {"rev-vdW-DF2": [0.86, 1.08, 1.29], "r²SCAN+rVV10": [0.82, 1.03, 1.24], "optB88-vdW": [0.79, 1.0, 1.21]}, "log10_rate_constant_per_s": {"rev-vdW-DF2": [13.1, 13.4, 13.5], "r²SCAN+rVV10": [12.7, 13.0, 13.2], "optB88-vdW": [12.4, 12.7, 12.9], "range": [0.7, 0.7, 0.6]}, "unbound_at_this_structure_or_too_weakly_bound_for_a_rate_in": ["RPBE"]}, "in_rev-vdW-DF2": {"bonded": "no bond to the slab", "bonds_to_the_slab_Å": "none, and the nearest contact is 3.42 Å", "own_bonds_Å": {"F1–Si2": 1.59, "Si2–H3": 1.47, "Si2–F4": 1.58, "Si2–F5": 1.59}, "bader_charge_e": -0.06, "bader_charges_e": {"F1": -0.86, "Si2": 3.15, "H3": -0.65, "F4": -0.84, "F5": -0.86}, "work_function_eV": {"clean": 4.92, "with_it": 5.13}, "largest_move_of_a_slab_atom_Å": 0.01, "wavenumbers_cm-1": "14 17 30 35 38 43 286 290 396 795 800 807 936 949 2277", "poses_and_their_eV_above_it_on_the_structures_mesh": [["no bond to the slab", 0.0], ["no bond to the slab", 0.02]], "structure_Å": "F1 0.00 0.00 2.66; Si2 1.10 -1.07 3.05; H3 2.37 -0.81 2.36; F4 1.31 -1.01 4.63; F5 0.55 -2.51 2.69"}, "doubts": ["Some of these results are doubtful; see the notes after them."], "notes_on_the_results": {"doubts": ["In DFT 2 of its 5 starts didn't stay whole, and the lowest of those became SiF3* + H*, so this minimum may be a high and short-lived one, whose energy is no guide to how strongly the face binds it."]}, "run_times": ["a search for a fragment's poses with the learned potential PET-MAD (59 atoms): 636 s on 16 vCPUs (AMD EPYC).", "relaxations with a learned potential, and not DFT (59 atoms): 13 s on one shared H100.", "rev-vdW-DF2 relaxation of a slab, 6 runs (54 to 59 atoms): 20 to 363 s each on 16 vCPUs (AMD EPYC, Intel Xeon).", "rev-vdW-DF2 single point on a slab, with a search for lower electronic states, 3 runs (54 to 59 atoms): 17 to 188 s each on 16 vCPUs (AMD EPYC, Intel Xeon).", "r²SCAN+rVV10 single point on a slab, with a search for lower electronic states, 2 runs (54 to 59 atoms): 51 to 194 s each on 16 vCPUs (AMD EPYC, Intel Xeon).", "optB88-vdW single point on a slab, with a search for lower electronic states, 2 runs (54 to 59 atoms): 41 to 91 s each on 16 vCPUs (Intel Xeon).", "RPBE single point on a slab, with a search for lower electronic states, 2 runs (54 to 59 atoms): 26 to 41 s each on 16 vCPUs (AMD EPYC, Intel Xeon).", "rev-vdW-DF2 force constants of an adsorbate by finite differences in the DFT code (59 atoms): 300 s on 16 vCPUs (Intel Xeon)."]}